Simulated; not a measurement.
{"formula": "Ca2Ta2O7", "space_group": "Fd-3m", "property": "shifts of the vibrations at Γ with pressure", "method": {"name": "harmonic modes at Γ, from force constants by perturbation theory in r²SCAN, in cells with 2% less and more volume, with the shape and atoms relaxed", "program": "The DFT code, with our own scripts for the modes and their slopes", "known_error": "In our tests on 14 insulators without moments, half of 62 measured slopes, all under 10 cm⁻¹ per GPa, were met within 0.4, and nine in ten within 1.1."}, "notes": ["A Grüneisen parameter is −d ln ν/d ln V, and a slope is that times the frequency over the bulk modulus, both at zero pressure and 0 K.", "In our tests, two codes' Grüneisen parameters differed by up to 0.15 for lines above 170 cm⁻¹, and mostly by up to 0.4 for those from 90 to 150, and none under 90 was compared. For a line near 90 cm⁻¹ that pressure softens fast, they were −5.9 and −4.4.", "Polar modes are taken at their transverse frequencies.", "The values leave out spin–orbit coupling.", "The remaining notes are on the crystal's structure and ground state.", "A real form can lie above another if it is made at high pressure or temperature. DFT can also misrank two forms, as r²SCAN puts rutile above anatase, and hcp Co above bcc.", "The gap in r²SCAN is typically 20 to 30% too narrow, by our tests."], "values": {"highest_mode_slope_cm-1_per_GPa": 5.7, "highest_mode_gruneisen_parameter": 1.03, "least_gruneisen_parameter_of_modes_from_50_cm-1": -0.83, "modes": [{"frequency_cm-1": 53, "symmetry": "T2u", "allowed_in": "neither Raman nor infrared", "gruneisen_parameter": 3.0, "slope_cm-1_per_GPa": 1.0, "kinetic_energy_and_motion": "Ta 95%"}, {"frequency_cm-1": 89, "symmetry": "T1u", "allowed_in": "infrared", "gruneisen_parameter": 2.2, "slope_cm-1_per_GPa": 1.2, "kinetic_energy_and_motion": "Ta 49%, Ca 35%, O 16%"}, {"frequency_cm-1": 104, "symmetry": "T2u", "allowed_in": "neither Raman nor infrared", "gruneisen_parameter": 6.2, "slope_cm-1_per_GPa": 3.9, "kinetic_energy_and_motion": "Ca 94%"}, {"frequency_cm-1": 122, "symmetry": "Eu", "allowed_in": "neither Raman nor infrared", "gruneisen_parameter": 0.7, "slope_cm-1_per_GPa": 0.5, "kinetic_energy_and_motion": "Ca 52%, Ta 42%"}, {"frequency_cm-1": 140, "symmetry": "T1u", "allowed_in": "infrared", "gruneisen_parameter": 5.2, "slope_cm-1_per_GPa": 4.5, "kinetic_energy_and_motion": "Ca 50%, O 41%"}, {"frequency_cm-1": 154, "symmetry": "Eu", "allowed_in": "neither Raman nor infrared", "gruneisen_parameter": 2.6, "slope_cm-1_per_GPa": 2.4, "kinetic_energy_and_motion": "Ca 42%, O 34%, Ta 24%"}, {"frequency_cm-1": 189, "symmetry": "T1u", "allowed_in": "infrared", "gruneisen_parameter": 0.35, "slope_cm-1_per_GPa": 0.4, "kinetic_energy_and_motion": "Ca 59%, Ta 26%"}, {"frequency_cm-1": 243, "symmetry": "T2u", "allowed_in": "neither Raman nor infrared", "gruneisen_parameter": 0.93, "slope_cm-1_per_GPa": 1.4, "kinetic_energy_and_motion": "O 97%"}, {"frequency_cm-1": 244, "symmetry": "T1g", "allowed_in": "neither Raman nor infrared", "gruneisen_parameter": 0.09, "slope_cm-1_per_GPa": 0.1, "kinetic_energy_and_motion": "O 100%"}, {"frequency_cm-1": 272, "symmetry": "A2u", "allowed_in": "neither Raman nor infrared", "gruneisen_parameter": -0.23, "slope_cm-1_per_GPa": -0.4, "kinetic_energy_and_motion": "Ta 94%"}, {"frequency_cm-1": 275, "symmetry": "T1u", "allowed_in": "infrared", "gruneisen_parameter": -0.83, "slope_cm-1_per_GPa": -1.4, "kinetic_energy_and_motion": "O 87%"}, {"frequency_cm-1": 314, "symmetry": "T2g", "allowed_in": "Raman", "gruneisen_parameter": 0.75, "slope_cm-1_per_GPa": 1.4, "kinetic_energy_and_motion": "O 100%"}, {"frequency_cm-1": 333, "symmetry": "T1u", "allowed_in": "infrared", "gruneisen_parameter": 2.3, "slope_cm-1_per_GPa": 4.7, "kinetic_energy_and_motion": "O 49%, Ca 25%, Ta 25%"}, {"frequency_cm-1": 339, "symmetry": "A2u", "allowed_in": "neither Raman nor infrared", "gruneisen_parameter": 1.32, "slope_cm-1_per_GPa": 2.7, "kinetic_energy_and_motion": "Ca 63%, O 33%"}, {"frequency_cm-1": 354, "symmetry": "Eg", "allowed_in": "Raman", "gruneisen_parameter": 1.19, "slope_cm-1_per_GPa": 2.6, "kinetic_energy_and_motion": "O 100%"}, {"frequency_cm-1": 374, "symmetry": "T1u", "allowed_in": "infrared", "gruneisen_parameter": 2.06, "slope_cm-1_per_GPa": 4.7, "kinetic_energy_and_motion": "O 78%"}, {"frequency_cm-1": 389, "symmetry": "T2g", "allowed_in": "Raman", "gruneisen_parameter": 1.23, "slope_cm-1_per_GPa": 2.9, "kinetic_energy_and_motion": "O 100%"}, {"frequency_cm-1": 412, "symmetry": "A2u", "allowed_in": "neither Raman nor infrared", "gruneisen_parameter": 0.8, "slope_cm-1_per_GPa": 2.0, "kinetic_energy_and_motion": "O 61%, Ca 37%"}, {"frequency_cm-1": 427, "symmetry": "Eu", "allowed_in": "neither Raman nor infrared", "gruneisen_parameter": 0.94, "slope_cm-1_per_GPa": 2.5, "kinetic_energy_and_motion": "O 60%, Ta 33%"}, {"frequency_cm-1": 482, "symmetry": "T2g", "allowed_in": "Raman", "gruneisen_parameter": 0.89, "slope_cm-1_per_GPa": 2.6, "kinetic_energy_and_motion": "O 100%"}, {"frequency_cm-1": 518, "symmetry": "A1g", "allowed_in": "Raman", "gruneisen_parameter": 0.68, "slope_cm-1_per_GPa": 2.1, "kinetic_energy_and_motion": "O 100%"}, {"frequency_cm-1": 546, "symmetry": "T1u", "allowed_in": "infrared", "gruneisen_parameter": 1.46, "slope_cm-1_per_GPa": 4.9, "kinetic_energy_and_motion": "O 94%; stretches Ta–O"}, {"frequency_cm-1": 594, "symmetry": "T2u", "allowed_in": "neither Raman nor infrared", "gruneisen_parameter": 2.03, "slope_cm-1_per_GPa": 7.4, "kinetic_energy_and_motion": "O 99%; stretches Ta–O"}, {"frequency_cm-1": 665, "symmetry": "T1g", "allowed_in": "neither Raman nor infrared", "gruneisen_parameter": 1.72, "slope_cm-1_per_GPa": 7.0, "kinetic_energy_and_motion": "O 100%; stretches Ta–O"}, {"frequency_cm-1": 911, "symmetry": "T2g", "allowed_in": "Raman", "gruneisen_parameter": 1.03, "slope_cm-1_per_GPa": 5.7, "kinetic_energy_and_motion": "O 100%; stretches Ta–O"}], "bulk_modulus_GPa": 164}, "structure": {"origin_choice": 2, "cell": {"a": 10.432}, "sites": [["Ca", "16c", 0, 0, 0], ["Ta", "16d", 0.5, 0.5, 0.5], ["O", "8a", 0.125, 0.125, 0.125], ["O", "48f", 0.4326, 0.125, 0.125]], "relaxed_in": "r²SCAN", "starting_structure": "a measured one from the Crystallography Open Database"}, "ground_state": {"method": "r²SCAN", "program": "dft", "energy_above_hull_meV_per_atom": 15, "magnetic_order": "none"}, "notes_on_the_results": {"notes": ["A separate calculation of its harmonic spectrum, by frozen waves, found no imaginary mode at its own wavevectors.", "The remaining notes are on the crystal's structure and ground state.", "The crystal lies 15 meV per atom above another structure of this formula, one built by analogy with a form of Ca₂Nb₂O₇, in space group P2_1."]}, "run_times": {"this_property": ["r²SCAN relaxation in a fixed cell, 3 runs (22 atoms, 5×5×5 k-mesh): from 7 s (1 step) to 9 s (3 steps) on 16 vCPUs (AMD EPYC), summing to 25 s.", "r²SCAN DFPT Γ-point phonons with their ground state, 3 runs (22 atoms, 4×4×4 k-mesh): 40 to 49 s each on 16 vCPUs (AMD EPYC), summing to 2.2 min.", "Together these used 42 vCPU-minutes."]}}